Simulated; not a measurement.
{"formula": "Ba2La2NiTe2O12", "space_group": "R-3", "property": "effective masses", "method": {"name": "r²SCAN+U without spin–orbit coupling or phonons, as the bare bands' conductivity masses, averaged over each edge's carriers at 300 K", "program": "The DFT code and BoltzTraP2 26.3.1"}, "notes": ["A carrier's mass is the harmonic mean over directions.", "The distance to the next band is the least at one k-point, among the states within 0.1 eV of the edge.", "The masses are averaged over magnetic domains.", "The moments are held in their order, which a real crystal may have lost at 300 K. Another order, even of nearly the same energy, can halve or double a heavy mass.", "These masses can depend strongly on the U, and with the same U two codes differed by a quarter in one of our tests. Real carriers in such a crystal may hop as small polarons, which are left out.", "The remaining notes are on the crystal's structure and ground state.", "In our tests on oxides of divalent Mn or Ni, the gap in r²SCAN with a U was mostly too narrow, by up to 1.8 eV.", "r²SCAN+U can choose the wrong magnetic order, or give one to a crystal that really has none."], "caution": "Some of these results are doubtful; see the notes after them.", "structure": {"cell": {"a": 5.701, "c": 27.694}, "sites": [["Ba", "6c", 0, 0, 0.1361], ["La", "6c", 0, 0, 0.2896], ["Ni", "3a", 0, 0, 0], ["Te", "6c", 0, 0, 0.4147], ["O", "18f", -0.0033, 0.4608, 0.8846], ["O", "18f", 0.0271, 0.5727, 0.296]], "relaxed_in": "r²SCAN+U (U = 2.4 eV on Ni)", "starting_structure": "a calculated one from the Open Quantum Materials Database"}, "values": {"electron_mass_mₑ": 2.2, "electron_masses_by_direction_mₑ": {"in the ab plane": 1.6, "along c": 11}, "electron_density_of_states_mass_mₑ": 2.6, "effective_density_of_conduction_states_at_300_K_per_cm3": 1.1e+20, "distance_to_the_next_conduction_band_of_its_spin_eV": 0.13, "hole_mass_mₑ": 5.4, "hole_masses_by_direction_mₑ": {"in the ab plane": 3.9, "along c": 22}, "hole_density_of_states_mass_mₑ": 5.3, "effective_density_of_valence_states_at_300_K_per_cm3": 3.1e+20, "distance_to_the_next_valence_band_of_its_spin_eV": 0.0}, "ground_state": {"method": "r²SCAN+U", "program": "dft", "energy_above_hull_meV_per_atom": 0, "magnetic_order": "antiferromagnetic"}, "notes_on_the_results": {"notes": ["The magnetic cell is twice as large as the crystal's primitive cell. That folds the bands, so the next band can be the same one, brought from another wavevector."], "on_the_method": {"known_error": "We have no test on magnets or on bands as narrow as its holes', whose masses depend strongly on the functional and the U, and whose real carriers often hop as small polarons."}}, "run_times": {"this_property": ["r²SCAN+U single point with band energies, 7 runs (38 atoms, 100 k-points, spin-polarised): from 2.0 min (bands at 61 k-points) to 5.4 min (bands at 160 k-points) on 16 vCPUs, summing to 26 min.", "BoltzTraP2, band interpolation and Boltzmann transport (38 atoms, 34 bands, 602 irreducible k-points): 16 s on 4 vCPUs (AMD EPYC).", "Together these used 7.0 vCPU-hours."]}}